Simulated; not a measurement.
{"formula": "LiSc(BH4)4", "space_group": "Ccc2", "property": "refractive index and optical absorption", "method": {"name": "r²SCAN by independent particles, moved to HSE06's gap, without excitons, local fields, phonons or spin–orbit coupling", "program": "dft", "known_error": "In our tests on 54 crystals with direct gaps over 1.2 eV, it missed the refractive index measured below the gap by 3% on average, while Abbe numbers were about a quarter too high, and absorption near the edge was often only half the measured."}, "notes": ["The onsets share the error of HSE06's gap. In our tests on 19 crystals other than halides to which it gave over 6 eV, HSE06 missed the measured gap, mostly an edge of absorption, by 0.65 eV on average, and was usually too narrow.", "Coordinates of k are in the reciprocal axes of the conventional cell.", "The remaining notes are on the crystal's structure and ground state.", "The gap in r²SCAN is typically 20 to 30% too narrow, by our tests."], "values": {"refractive_index_at_long_wavelengths": 1.6, "electronic_permittivity": 2.56, "refractive_index_at_589_nm": 1.62, "refractive_index_at_589_nm_by_polarisation": {"along a": 1.62, "along b": 1.64, "along c": 1.61}, "birefringence_at_long_wavelengths": 0.024, "birefringence_at_589_nm": 0.025, "abbe_number": 37, "onset_of_direct_absorption_at_1_per_μm_eV": 6.35, "onset_above_band_gap_eV": 0.2, "onset_of_direct_absorption_at_10_per_μm_eV": 6.46, "direct_absorption_at_589_nm_per_μm": 0, "efficiency_of_an_ideal_solar_cell_0.5_μm_thick_by_direct_absorption_percent": 0.0}, "structure": {"cell": {"a": 7.929, "b": 8.878, "c": 11.776}, "sites": [["Li", "4a", 0, 0, -0.0188], ["Sc", "4b", 0, 0.5, 0.21], ["B", "8d", -0.0126, 0.2806, 0.3071], ["B", "8d", 0.2537, 0.4778, 0.0856], ["H", "8d", 0.0224, 0.1654, 0.8592], ["H", "8d", -0.051, 0.265, 0.2065], ["H", "8d", 0.1163, 0.4205, 0.0628], ["H", "8d", 0.1294, 0.3377, 0.3083], ["H", "8d", 0.108, 0.3803, 0.8438], ["H", "8d", 0.1424, 0.1211, 0.0768], ["H", "8d", 0.2253, 0.0861, 0.5239], ["H", "8d", 0.2581, 0.5217, 0.1849]], "relaxed_in": "r²SCAN", "starting_structure": "a calculated one from the Materials Project"}, "ground_state": {"method": "r²SCAN", "program": "dft", "energy_above_hull_meV_per_atom": 6, "magnetic_order": "none"}, "notes_on_the_results": {"notes": ["Every transition is moved up by 1.04 eV, which makes the least direct gap 6.18 eV, as in HSE06. The band gap in HSE06 is 6.16 eV, and without phonons nothing is absorbed between the two.", "The transition across r²SCAN's least direct gap, at the zone-boundary point k = (0.5, 0.5, 0), is forbidden or nearly so: its Kane energy 2|p|²/m is under 0.01 eV. The first transition at that point whose mean Kane energy is 1 eV or more lies 0.52 eV higher.", "Some polarisation reaches 1 per μm at 6.32 eV, and at 6.43 eV all of them do, a spread of 0.11 eV. By axis, it is first reached at 6.38 eV along a, 6.43 eV along b and 6.32 eV along c.", "Up to 13 eV, the mean ε₂, smoothed by 0.1 eV, has peaks of 3.9 at 7.1 eV, 3.2 at 7.7 eV and 3.8 at 11.8 eV."]}, "run_times": {"this_property": ["HSE06 single point with band energies (44 atoms, 16 k-points, bands at 4 k-points): 12 s on 16 vCPUs (AMD EPYC).", "r²SCAN single point with independent-particle optics (44 atoms, 48 k-points, 24-point k-mesh for the optics, 155 bands, k·p interpolation between the k-points): 14 s on 16 vCPUs (AMD EPYC).", "r²SCAN single point with independent-particle optics (44 atoms, 48 k-points, 1 k-point for the optics, 81 empty bands): 8 s on 16 vCPUs (AMD EPYC).", "Together these used 9.1 vCPU-minutes."]}}